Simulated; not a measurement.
{"formula": "YCo3O6", "space_group": "C2/m", "property": "point defect", "of": {"defect": "Hf on Y's site"}, "method": {"name": "r²SCAN supercell at one k-point, searched from several starting structures in PBEsol, corrected for its size, and set against HSE06's band edges", "program": "VASP 6.6.1, with our DFT code for the band edges and the permittivity, and pydefect 0.10.1 for the correction"}, "notes": ["Charges from +1 to −3 were calculated, in a supercell of 80 atoms whose images lie 9.8 Å apart. There, at one mean-value k-point, away from Γ, VASP relaxed 25 defect structures with PBEsol, and then, with r²SCAN, the best at each charge that the defect held. A relaxation stops, often at its first step in the second functional, once it is predicted to gain under 4 meV more in the first or 8 meV in the second, and that gain is counted. One that runs out of steps may have up to 50 meV left. The size correction (after Kumagai and Oba) uses a static permittivity of 11.2 to 11.6 by axis.", "Each charge's spin was chosen at a k-point that splits degenerate levels, and in PBEsol unless another came close there, so a higher one may be the true one. Only the nearest neighbours are listed, so longer bonds may be left out. The host's Co may turn high-spin beside a defect, which wasn't sought, so lower states may have been missed.", "Spin–orbit coupling is left out, though it is strong in the 5d shell of Hf, so any level or spin that involves that shell is less sure.", "The remaining notes are on the crystal's structure and ground state.", "The gap in r²SCAN is typically 20 to 30% too narrow, by our tests."], "caution": "Some of these results are doubtful; see the notes after them.", "structure": {"cell": {"a": 4.881, "b": 8.448, "c": 5.452, "beta": 107.28}, "sites": [["Y", "2a", 0, 0, 0], ["Co", "2d", 0, 0.5, 0.5], ["Co", "4h", 0, 0.1682, 0.5], ["O", "4i", 0.2277, 0, 0.6907], ["O", "8j", 0.2319, 0.3345, 0.6928]], "relaxed_in": "r²SCAN", "starting_structure": "a guess, made by putting other elements into another crystal's structure, and relaxing or resizing it with learned potentials"}, "values": {"stable_charges": null, "transition_levels": null, "formation_energy_with_fermi_level_at_valence_band_top_eV": null, "formation_energy_with_fermi_level_in_mid_gap_eV": null}, "ground_state": {"method": "r²SCAN", "program": "our DFT code", "energy_above_hull_meV_per_atom": 5, "magnetic_order": "none"}, "notes_on_the_results": {"notes": ["The band edges are HSE06's, by our DFT code, 4.2 eV apart. Aligned by the mean electrostatic potential, HSE06's valence-band top lies 1.58 eV below r²SCAN's, and its conduction-band bottom 0.77 eV above r²SCAN's, whose gap is 1.82 eV with the supercell's settings. Unless it is said below, a deep level stays put while those edges move, so its depth changes by that edge's shift.", "The defect's levels aren't settled, since at a charge of −2 a run didn't finish or didn't settle.", "The study goes on without counting those runs of the defect, so none of the numbers below is settled. That leaves no calculated state at a charge of −2, though one there may be stable. It may lie far lower, so any formation energy below may be far too high, and any charge beyond those that were calculated is a guess. As the Fermi level rises through the gap, the defect's charge goes from +1 to 0, then −1, then −3. (+1/0) lies 2.88 eV above the valence-band top and 1.29 eV below the conduction-band bottom. (0/−1) lies 3.46 eV above the valence-band top and 0.71 eV below the conduction-band bottom. (−1/−3) isn't settled: at a charge of −2, a state that holds its hole may be missing. Whatever that state's energy, the charges −1 and −3 cross 3.53 eV above the valence-band top and 0.64 eV below the conduction-band bottom. The charge of −1 may not be stable at all, since the state at a charge of −2 may lie lower. A missing state could only deepen the donor level.", "At a charge of +1, it has 6 O at 2.13 Å, where Y had 6 O at 2.28 Å. At a charge of 0, with three unpaired electrons and 84% of the atoms' spin on one Co, it has 6 O at 2.04 to 2.16 Å, where Y had 6 O at 2.28 Å. At a charge of −1, with two unpaired electrons and 78% of the atoms' spin on two Co, it has 6 O at 2.04 to 2.15 Å, where Y had 6 O at 2.28 Å. At a charge of −3, with six unpaired electrons and 38% of the atoms' spin on one Co, it has 6 O at 2.01 to 2.19 Å, where Y had 6 O at 2.28 Å.", "Formation energy, not settled: 1.83 eV with the Fermi level in mid-gap (−0.25 eV at the valence-band top and 0.64 eV at the conduction-band bottom), with chemical potentials, counted from the elements at 0 K, of −9.98 eV for Hf and −8.58 eV for Y, in equilibrium with solid Co₂O₃ (structure by analogy), solid YCoO₃ from the Materials Project, solid Co₃O₄ from the Materials Project and solid Y₄Hf₃O₁₂ from our own calculations. By these energies the crystal can't form from O₂ at 1000 K and 1 bar (−1.10 eV for O), so, of the growths that its competing phases allow, the one that needs the least of that gas is taken, whether or not it is the best. Where the energy is below zero, the defect would form until it had moved the Fermi level. These energies put the crystal 5 meV per atom above its competing phases of other formulas, which is within the functional's error, so it is taken as level with them, which narrows the chemical potentials' range or fixes them.", "At a charge of −1 the defect can capture a hole from the valence-band top, which frees 3.46 eV. Its luminescence isn't settled, since its levels aren't, so these numbers are only for information. The atoms then move, by 1.7 amu^½ Å in mass-weighted distance, and give 0.73 eV to phonons, so the emission peaks at 2.73 eV. Of that relaxation, 0.11 eV is the correction for the cell's size, mostly for the ions' polarisation beyond it. The motion and its forces are only those within the cell. By the forces that set off that motion, the phonons' mean energy is 59 meV, and so the Huang–Rhys factor is 12. That makes the band 0.49 eV wide at half its height in the cold, and 0.54 eV at 300 K. The two states' parabolas cross 2.6 eV up, which is the classical barrier to capture without light. Any error in HSE06's gap passes into these energies.", "At a charge of −2 at least one starting structure didn't settle, or rearranged the whole cell, and is left out. Where Hf has a partly filled d or f shell, its levels are less sure, since r²SCAN misplaces such a shell. The spin isn't settled, since with one unpaired electron the charge of 0 lies only about 0.06 eV higher than with three; and with four unpaired electrons the charge of −3 lies only about 0.01 eV higher than with six."], "on_the_method": {"known_error": "Twenty donors' levels were 0.15 eV from measured ones on average, but the seven deeper than 0.1 eV were 0.4 off and the worst 1.4; formation energies were 0.5 eV off for Schottky and Frenkel pairs, nearly all in halides, and a like calculation of neutral oxygen vacancies was 0.8 eV off."}}, "run_times": {"this_property": ["Our DFT code, r²SCAN single point (10 atoms, 100 k-points): 6 s on 4 vCPUs (Intel Xeon).", "Our DFT code, HSE06 single point with band energies (10 atoms, 100 k-points, bands at 9 k-points): 79 s on 16 vCPUs (Intel Xeon).", "Our DFT code, r²SCAN single point with band energies (10 atoms, 180 k-points, bands at 4 k-points): 9 s on 4 vCPUs (Intel Xeon).", "Our DFT code, r²SCAN DFPT Γ-point phonons, permittivity and Born charges with their ground state (10 atoms, 180 k-points, further k-points of its own for the field's response): 33 s on 16 vCPUs (Intel Xeon).", "pydefect, finite-size charge corrections, 26 runs: 2 to 3 s each on 4 vCPUs, summing to 55 s.", "Its runs, timed or not, include those on the perfect crystal, and any on an element, but not those behind its hull of competing phases."]}}